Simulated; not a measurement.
{"formula": "Ca6Pd2AuN", "space_group": "P2_1/c", "property": "plasma frequency and Fermi velocity", "method": {"name": "r²SCAN", "program": "The DFT code and BoltzTraP2 26.3.1", "known_error": "In our tests on 28 metals, its plasma frequencies missed the measured ones by 13% in the median and were mostly too high, most of all in the magnets Fe and FeSn, at 1.7 and 2.6 times the measured."}, "notes": ["BoltzTraP2 interpolated the bands from 6448 irreducible k-points. The sums over the Fermi surface are at 300 K, without spin–orbit coupling. The plasma frequency is Drude's, unscreened. All electrons are taken to have one mean free path λ, which isn't calculated. Correlations that make electrons heavier are left out."], "structure": {"cell": {"a": 6.8, "b": 7.477, "c": 11.633, "beta": 122.38}, "sites": [["Ca", "4e", 0.1434, 0.1569, 0.4398], ["Ca", "4e", 0.2879, 0.7092, 0.4325], ["Ca", "4e", 0.4144, 0.0464, 0.2732], ["Pd", "4e", 0.1984, 0.106, 0.7395], ["Au", "2a", 0, 0, 0], ["N", "2d", 0.5, 0, 0.5]], "relaxed_in": "r²SCAN", "starting_structure": "a calculated one from the Alexandria database"}, "values": {"plasma_frequency_eV": 2.17, "rms_fermi_velocity_1e5_m_per_s": 3.2, "resistivity_times_mean_free_path_1e-16_ohm_m2": 36.2, "lowest_plasma_frequency_eV": 2.04, "highest_plasma_frequency_eV": 2.28, "resistivity_times_mean_free_path_along_best_axis_1e-16_ohm_m2": 33.1, "resistivity_times_mean_free_path_along_worst_axis_1e-16_ohm_m2": 39.7}, "ground_state": {"method": "r²SCAN", "program": "dft", "energy_above_hull_meV_per_atom": 81, "magnetic_order": "none"}, "notes_on_the_results": {"notes": ["The plasma frequency is 2.28 eV at 6° from c, 2.18 at 6° from the normal to the bc plane and 2.04 along b, with a root mean square of 2.17. On their own k-mesh, these sums have 0.44 states per eV and atom at the Fermi level.", "The resistivity times λ is 33.1 × 10⁻¹⁶ Ω m² at 11° from c, 36.4 at 11° from the normal to the bc plane and 39.7 along b, with a harmonic mean of 36.2."]}, "run_times": {"this_property": ["r²SCAN single point with band energies, 21 runs (20 atoms, 96 k-points): from 27 s (bands at 53 k-points) to 4.6 min (bands at 806 k-points) on 16 vCPUs, summing to 33 min.", "BoltzTraP2, band interpolation and Boltzmann transport, 5 runs (20 atoms, 7 bands): from 2 s (53 irreducible k-points) to 22 s (2,349 irreducible k-points) on 4 vCPUs (Intel Xeon), summing to 32 s.", "BoltzTraP2, band interpolation and Boltzmann transport (20 atoms, 7 bands, 6,448 irreducible k-points): 1.7 min on 32 vCPUs (AMD EPYC).", "Together these used 9.6 vCPU-hours."]}}